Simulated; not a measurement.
{"formula": "VCo3", "space_group": "Pm-3m", "property": "Bader charges", "method": {"name": "r²SCAN, with Bader's analysis of the density", "program": "our DFT code", "known_error": "In our tests on over 100 crystals, our DFT code's and VASP's mean charges of an element differed by 0.01 e in the median, and by about 0.3 e at most, in perchlorates, where our DFT code's match a calculation with all the electrons."}, "notes": ["A Bader charge is not an oxidation state: in a salt it's usually smaller, and in an alloy it also counts how the atoms share the space.", "Our own script averages the atoms' charges, and gives any maximum of the density on a bond between two like atoms of a non-metal or metalloid to those atoms.", "Electrons between the atoms, as in an electride, count as an atom's unless the density has a maximum there.", "The remaining notes are on the crystal's structure and ground state.", "r²SCAN puts the magnetic metals Cr, Fe and Co too low in energy beside many of their compounds, so one that has been made can seem unstable, most of all where that element is among its competing phases.", "r²SCAN can give a metal moments that are too large, or that the real one lacks, and can choose the wrong order."], "caution": "The crystal's structure or ground state is in some doubt; see the notes after the results.", "structure": {"cell": {"a": 3.512}, "sites": [["V", "1a", 0, 0, 0], ["Co", "3c", 0, 0.5, 0.5]], "relaxed_in": "r²SCAN", "starting_structure": "a calculated one from the Open Quantum Materials Database"}, "values": {"mean_charges_e": {"V": 1.1, "Co": -0.37}, "mean_basin_volumes_Å3": {"V": 9.0, "Co": 11.4}}, "ground_state": {"method": "r²SCAN", "program": "our DFT code", "energy_above_hull_meV_per_atom": 42, "magnetic_order": "ferrimagnetic"}, "notes_on_the_results": {"notes": ["The remaining notes are on the crystal's structure and ground state.", "Another structure of this formula, one from the Materials Project in space group P6_3/mmc, lies 7 meV per atom below the crystal."]}, "run_times": {"this_property": ["Our DFT code, r²SCAN single point with Bader charges (4 atoms, 5,324 k-points, spin-polarised): 22 s on 4 vCPUs (AMD EPYC)."]}}